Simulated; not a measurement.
{"formula": "Li3Tl3PdO8", "space_group": "R-3m", "property": "refractive index and optical absorption", "method": {"name": "r²SCAN by independent particles, moved to HSE06's gap, without excitons, local fields, phonons or spin–orbit coupling", "program": "dft", "known_error": "In our tests on 54 crystals with direct gaps over 1.2 eV, it missed the refractive index measured below the gap by 3% on average, while Abbe numbers were about a quarter too high, and absorption near the edge was often only half the measured."}, "notes": ["If p, d or f levels of Tl form a band edge, spin–orbit coupling mixes them, which can brighten a weak or forbidden transition, though not one that parity forbids, and can shrink the spread between polarisations.", "The onsets share the error of HSE06's gap. We have no test on such crystals, and in our tests on nine compounds of Pd, Pt or Ir without moments, none an oxide, fluoride or chloride, HSE06 missed the measured gap by 0.3 eV on average, either way.", "The remaining notes are on the crystal's structure and ground state.", "In our tests on compounds of Rh, Ir, Pd, Pt or Au with oxygen or a halogen, the gap in r²SCAN was typically 30 to 50% narrower than HSE06's, which may itself be too wide."], "structure": {"cell": {"a": 6.542, "c": 14.771}, "sites": [["Li", "9d", 0.5, 0, 0.5], ["Tl", "9e", 0.5, 0, 0], ["Pd", "3a", 0, 0, 0], ["O", "6c", 0, 0, 0.2496], ["O", "18h", 0.1459, 0.8541, 0.0769]], "relaxed_in": "r²SCAN", "starting_structure": "a guess, made by putting other elements into a known structure and scaling its cell"}, "values": {"refractive_index_at_long_wavelengths": 2.32, "electronic_permittivity": 5.37, "refractive_index_at_589_nm": 2.46, "refractive_index_at_589_nm_by_polarisation": {"across c": 2.53, "along c": 2.31}, "birefringence_at_long_wavelengths": 0.189, "birefringence_at_589_nm": 0.215, "abbe_number": null, "onset_of_direct_absorption_at_1_per_μm_eV": 3.14, "onset_above_band_gap_eV": 0.86, "onset_of_direct_absorption_at_10_per_μm_eV": 3.74, "direct_absorption_at_589_nm_per_μm": 0, "efficiency_of_an_ideal_solar_cell_0.5_μm_thick_by_direct_absorption_percent": 6.3}, "ground_state": {"method": "r²SCAN", "program": "dft", "energy_above_hull_meV_per_atom": 50, "magnetic_order": "none"}, "notes_on_the_results": {"notes": ["Every transition is moved up by 0.88 eV, which makes the least direct gap 2.28 eV, as in HSE06. That is also its band gap.", "The transition across r²SCAN's least direct gap, at Γ, is forbidden or nearly so: its Kane energy 2|p|²/m is under 0.01 eV. The first transition at that point whose mean Kane energy is 1 eV or more lies 0.93 eV higher.", "Direct absorption that is under 1 per μm, but can still matter in a thick piece, begins at the least direct gap of 2.28 eV.", "Some polarisation reaches 1 per μm at 3.04 eV, and at 3.19 eV all of them do, a spread of 0.16 eV. By axis, it is first reached at 3.04 eV across c and 3.19 eV along c.", "Up to 9 eV, the mean ε₂, smoothed by 0.1 eV, has a peak of 9.9 at 4.8 eV.", "The mean index rises by 0.1259 from 656 to 486 nm, for an Abbe number of 11.6, which doesn't count, since the crystal absorbs at or near those wavelengths.", "Sunlight (AM1.5G) offers 9.2 mA/cm² above the band gap of 2.28 eV, of which a film 500 nm thick on a mirror, with no reflection at its front, absorbs 3.5. With only the radiative loss of a perfect absorber with that gap, a film's efficiency would be 6.3%."]}, "run_times": {"this_property": ["HSE06 single point with band energies (15 atoms, 80 k-points, bands at 2 k-points): 36 s on 16 vCPUs (Intel Xeon).", "r²SCAN single point with independent-particle optics (15 atoms, 108 k-points, 104 bands, k·p interpolation between the k-points): 80 s on 4 vCPUs (Intel Xeon).", "r²SCAN single point with independent-particle optics (15 atoms, 108 k-points, 1 k-point for the optics, 25 empty bands): 18 s on 4 vCPUs (Intel Xeon).", "Together these used 16 vCPU-minutes."]}}